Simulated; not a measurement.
{"formula": "Sr3Ta2VO9", "space_group": "P-3m1", "property": "orbital make-up of the electronic states", "method": {"name": "r²SCAN+U (U = 1 eV on V), with Löwdin's projections of the states", "program": "our DFT code", "known_error": "In our tests on eleven compounds of Cr to Ni, VASP's U, which acts on other orbitals than our DFT code's, gave the d states 1 to 9 points more of the valence edge, in one made the lowest empty state another band's, and moved the d states' centre up by up to 0.4 eV and the anion's p down by up to 0.6 in the five where those were compared, while another choice of orbitals often changes a share by 10 to 60% of itself."}, "notes": ["Our DFT code projects the states on free atoms' orbitals, made orthogonal by Löwdin's method, and our own script averages over energy, so counts and shares are approximate.", "A shell's centre is the mean energy of the middle 80% of its filled states, over all its element's atoms, and its marks are the means around their 10% and 90% points. Its count includes its share of the bonds, so a formally empty shell has one too.", "What a shell has below the lowest energy that is counted, as in the 2s bands of N, O and F, is left out, so its count can be short.", "Energies are from the valence-band top, and states are counted down to −12 eV. A shell may have gaps between its marks, so its centre is a mean and needn't be a level. Weight in a distant band can pull a mark far out, and the centre too.", "The U lowers the filled states of the shell that it acts on and raises the empty ones, so these figures depend on its size.", "The shares of the highest filled and the lowest empty state are means over any states that are degenerate with them. Those within 0.3 eV can differ, since a flatter band nearby can outweigh that state.", "The rest of the states lies in shells that aren't named, such as most elements' outer s, or in no orbital, as between the atoms. Most metals' empty p shells aren't projected on, so their neighbours' counts and shares take in part of that weight.", "The empty d shell of Sr is projected on for the shares, and not for the counts.", "The d shell of Sr is wide enough to take in part of the neighbours' states, so its weight in the filled states can be too high.", "These states are calculated without spin–orbit coupling, which would split Ta 5d.", "The remaining notes are on the crystal's structure and ground state.", "In our tests on oxides, the gap in r²SCAN with a U missed measured ones by 0.5 eV on average, and was about as often too wide as too narrow.", "r²SCAN+U can choose the wrong magnetic order, or give one to a crystal that really has none."], "caution": "The crystal's structure or ground state is in some doubt; see the notes after the results.", "structure": {"cell": {"a": 5.664, "c": 6.97}, "sites": [["Sr", "1a", 0, 0, 0], ["Sr", "2d", "1/3", "2/3", 0.3393], ["Ta", "2d", "1/3", "2/3", 0.8236], ["V", "1b", 0, 0, 0.5], ["O", "3e", 0.5, 0, 0], ["O", "6i", 0.1694, 0.8306, 0.6724]], "relaxed_in": "r²SCAN+U (U = 1 eV on V)", "starting_structure": "a calculated one from the Alexandria database"}, "values": {"filled_shells": {"Ta 5d": {"electrons_per_atom": 2.5, "centre_eV": -6.75, "lower_mark_eV": -7.8, "upper_mark_eV": -3.8}, "V 3d": {"electrons_per_atom": 3.4, "centre_eV": -1.8, "lower_mark_eV": -6.4, "upper_mark_eV": -0.2}, "O 2p": {"electrons_per_atom": 5.1, "centre_eV": -5.37, "lower_mark_eV": -7.5, "upper_mark_eV": -3.8}}, "shares_within_0.3_eV_of_the_valence_band_top_percent": {"V 3d": 79, "O 2p": 13, "Ta 5d": 6, "Sr 4d": 1, "the rest": 1}, "shares_within_0.3_eV_of_the_conduction_band_bottom_percent": {"Ta 5d": 64, "O 2p": 13, "V 3d": 12, "Sr 4d": 7, "the rest": 4}, "shares_of_the_highest_filled_state_percent": {"V 3d": 82, "O 2p": 17, "the rest": 1}, "shares_of_the_lowest_empty_state_percent": {"Ta 5d": 68, "O 2p": 12, "Sr 4d": 9, "V 3d": 8, "the rest": 3}}, "ground_state": {"method": "r²SCAN+U", "program": "our DFT code", "energy_above_hull_meV_per_atom": 0, "magnetic_order": "antiferromagnetic"}, "notes_on_the_results": {"notes": ["The remaining notes are on the crystal's structure and ground state.", "The lowest calculated mixture of competing phases rests on the fitted energy of V, with which that metal's compounds are usually off by 0.1 eV for each of its atoms, and seldom by over 0.3. Alloys and other metal-rich compounds of V are left out in r²SCAN+U, and one of them might lower the mixture.", "A non-collinear magnetic order, of which none was calculated, is likely to be lower."]}, "run_times": {"this_property": ["Our DFT code, r²SCAN+U single point with density of states, 2 runs (30 atoms, 75 k-points, 480-point k-mesh for the density of states, spin-polarised): 2.9 min each on 16 vCPUs (AMD EPYC).", "Of these, the runs added for the analysis of the shells (methods run: r²SCAN+U) used 46 vCPU-minutes.", "Of these, the runs added for the analysis of the band edges (methods run: r²SCAN+U) used 46 vCPU-minutes.", "A calculation may also rest on runs that weren't added for it."]}}